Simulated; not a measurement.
{"formula": "WSe2", "space_group": "R3m", "property": "point defect", "of": {"defect": "Se on W's site"}, "method": {"name": "DD-RSH-CAM supercell at one k-point, with the atoms held where r²SCAN+rVV10 left them after a search in PBEsol, and corrected for its size", "program": "VASP 6.6.1, with our DFT code for the band gap and the permittivities, and pydefect 0.10.1 for the correction"}, "notes": ["Charges from +2 to −4 were calculated, in a supercell of 48 atoms whose images lie 10.1 Å apart. There, at one mean-value k-point, away from Γ, VASP relaxed 28 defect structures with PBEsol, and then, with r²SCAN+rVV10, the best at each charge that the defect held. A relaxation stops, often at its first step in the second functional, once it is predicted to gain under 4 meV more in the first or 8 meV in the second, and that gain is counted. One that runs out of steps may have up to 50 meV left. The size correction (after Kumagai and Oba) uses a static permittivity of 6.3 to 14.6 by axis.", "Only the nearest neighbours are listed, so longer bonds may be left out.", "The remaining notes are on the crystal's structure and ground state.", "The gap in r²SCAN+rVV10 is typically 20 to 30% too narrow, by our tests.", "With spin–orbit coupling a gap in r²SCAN+rVV10 is usually too narrow, so it needn't be nearer the real one than the gap without."], "caution": "Some of these results are doubtful; see the notes after them.", "structure": {"cell": {"a": 3.302, "c": 19.741}, "sites": [["W", "3a", 0, 0, 0], ["Se", "3a", 0, 0, 0.2491], ["Se", "3a", 0, 0, 0.4177]], "relaxed_in": "r²SCAN+rVV10", "starting_structure": "a calculated one from the Alexandria database"}, "values": {"host_band_gap_eV": 1.54, "stable_charges": [1, 0, -1, -2], "transition_levels": [{"charges": "+1/0", "above_valence_band_eV": 0.1, "below_conduction_band_eV": 1.45}, {"charges": "0/-1", "above_valence_band_eV": 0.8, "below_conduction_band_eV": 0.74}, {"charges": "-1/-2", "above_valence_band_eV": 1.39, "below_conduction_band_eV": 0.16}]}, "ground_state": {"method": "r²SCAN+rVV10", "program": "our DFT code", "energy_above_hull_meV_per_atom": 0, "magnetic_order": "none"}, "notes_on_the_results": {"notes": ["VASP then ran DD-RSH-CAM on five of the defect's structures and on the perfect cell, with the atoms held. Those are the states that were stable in r²SCAN or might become so, and the hybrid hasn't tested any other charge. The valence-band top is the perfect cell's highest level, moved by r²SCAN's step from its k-point to the true top, and the gap of 1.5 eV is DD-RSH-CAM's by our DFT code. These values leave out spin–orbit coupling, which narrows the ground state's gap by 0.15 eV. DD-RSH-CAM's share of exact exchange falls from 100% at short range to 9% at long range, which is the inverse of the crystal's electronic permittivity, and is half way between at 0.4 Å. Where a band edge is made of d levels whose shell isn't full, DD-RSH-CAM's gap can be far too wide: by 1 to 3 eV in the monoxides from MnO to NiO (Liu et al., 2020, J. Phys.: Condens. Matter 32, 015502). In our tests it is 0.7 eV too wide in TiO₂, whose shell is empty, and in LiCoO₂, whose cobalt has no moment, it is 6.5 eV where HSE06 gives 4.2.", "As the Fermi level rises through the gap, the defect's charge goes from +1 to 0, then −1, then −2. (+1/0) lies 0.10 eV above the valence-band top and 1.45 eV below the conduction-band bottom. (0/−1) lies 0.80 eV above the valence-band top and 0.74 eV below the conduction-band bottom. (−1/−2) lies 1.39 eV above the valence-band top and 0.16 eV below the conduction-band bottom.", "Counting from the valence-band top, the study from r²SCAN+rVV10's energies, in HSE06's gap of 1.5 eV, has (+1/0) at 0.03 eV; (0/−1) at 0.75 eV; (−1/−2) at 1.26 eV. That puts (+1/0) 1.51 eV, (0/−1) 0.79 eV and (−1/−2) 0.28 eV below HSE06's conduction-band bottom.", "At a charge of +1, with one unpaired electron and 66% of the atoms' spin on four W, it has 4 Se at 2.52 Å and 2 W at 2.78 Å, where W had 6 Se at 2.53 Å (of which 2 Se are now 3.17 Å away), and lies 0.7 Å off the site. At a charge of 0, it has 4 Se at 2.53 Å and 2 W at 2.76 Å, where W had 6 Se at 2.53 Å (of which 2 Se are now 3.17 Å away), and lies 0.8 Å off the site. At a charge of −1, with one unpaired electron and 60% of the atoms' spin on two W, it has 4 Se at 2.53 Å and 2 W at 2.76 Å, where W had 6 Se at 2.53 Å (of which 2 Se are now 3.17 Å away), and lies 0.8 Å off the site. At a charge of −2, it has 4 Se at 2.53 Å and 2 W at 2.78 Å, where W had 6 Se at 2.53 Å (of which 2 Se are now 3.15 Å away), and lies 0.7 Å off the site.", "That near the conduction-band bottom, and at so high a charge, (−1/−2) may not lie in the gap at all, given the error of the correction for the cell's size. Not every starting structure settled in the search for a distortion that traps a hole at a charge of −2, so a lower state at a charge of −1 may have been missed.", "The level (+1/0) lies so near the valence-band top that the charge +1 may not be stable."], "on_the_method": {"known_error": "This sort of defect wasn't checked systematically, but donors' levels deeper than 0.1 eV were 0.4 eV from measured ones on average, and anion vacancies' 0.2 eV."}}, "run_times": {"this_property": ["Our DFT code, r²SCAN DFPT permittivity and Born charges with their ground state (3 atoms, 256 k-points, further k-points of its own for the field's response): 20 s on 4 vCPUs (AMD EPYC).", "Our DFT code, RPA@r²SCAN dielectric matrix at one q-point with its ground state (3 atoms, 16 k-points, 558 empty bands, 150 eV screening cutoff): 12 s on 4 vCPUs (Intel Xeon).", "Our DFT code, DD-RSH-CAM single point (3 atoms, 256 k-points): 24 s on 16 vCPUs (Intel Xeon).", "Our DFT code, DD-RSH-CAM's screened stand-in single point with band energies (3 atoms, 256 k-points, bands at 4 k-points): 30 s on 16 vCPUs (AMD EPYC).", "Our DFT code, r²SCAN single point, 2 runs (3 atoms): 5 s (196 k-points) and 8 s (722 k-points) on 4 vCPUs (AMD EPYC).", "Our DFT code, r²SCAN single point with band energies, 4 runs (3 atoms): from 5 s (196 k-points, bands at 26 k-points) to 8 s (196 k-points, bands at 112 k-points) on 4 vCPUs (AMD EPYC), summing to 24 s.", "Our DFT code, HSE06 single point with band energies (3 atoms, 256 k-points, bands at 4 k-points): 21 s on 16 vCPUs (AMD EPYC).", "Our DFT code, r²SCAN DFPT Γ-point phonons, permittivity and Born charges with their ground state (3 atoms, 256 k-points, further k-points of its own for the field's response): 15 s on 4 vCPUs (AMD EPYC).", "pydefect, finite-size charge corrections, 34 runs: 2 to 4 s each on 4 vCPUs, summing to 81 s.", "Its runs, timed or not, include those on the perfect crystal, and the semilocal search for the defect's structures."]}}